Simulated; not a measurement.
{"formula": "AgVTe4", "space_group": "C2/m", "property": "plasma frequency and Fermi velocity", "method": {"name": "r²SCAN+rVV10", "program": "The DFT code and BoltzTraP2 26.3.1", "known_error": "In our tests on 28 metals, its plasma frequencies missed the measured ones by 13% in the median and were mostly too high, most of all in the magnets Fe and FeSn, at 1.7 and 2.6 times the measured."}, "notes": ["BoltzTraP2 interpolated the bands from 1385 irreducible k-points. The sums over the Fermi surface are at 300 K, without spin–orbit coupling. The plasma frequency is Drude's, unscreened. All electrons are taken to have one mean free path λ, which isn't calculated. Correlations that make electrons heavier are left out.", "These are the figures of the magnetic order that is given, and can change much with that order.", "The remaining notes are on the crystal's structure and ground state.", "r²SCAN+rVV10 can give a metal moments that are too large, or that the real one lacks, and can choose the wrong order."], "structure": {"cell": {"a": 13.396, "b": 3.907, "c": 7.731, "beta": 125.1}, "sites": [["Ag", "2a", 0, 0, 0], ["V", "2d", 0, 0.5, 0.5], ["Te", "4i", 0.116, 0, 0.8068], ["Te", "4i", 0.3476, 0, 0.6291]], "relaxed_in": "r²SCAN+rVV10", "starting_structure": "a calculated one from the Alexandria database"}, "values": {"plasma_frequency_eV": 1.68, "rms_fermi_velocity_1e5_m_per_s": 3.84, "resistivity_times_mean_free_path_1e-16_ohm_m2": 76.4, "lowest_plasma_frequency_eV": 0.95, "highest_plasma_frequency_eV": 1.98, "resistivity_times_mean_free_path_along_best_axis_1e-16_ohm_m2": 55.2, "resistivity_times_mean_free_path_along_worst_axis_1e-16_ohm_m2": 178}, "ground_state": {"method": "r²SCAN+rVV10", "program": "dft", "energy_above_hull_meV_per_atom": 82, "magnetic_order": "antiferromagnetic"}, "notes_on_the_results": {"notes": ["The plasma frequency is 1.98 eV at 21° from [101], 1.91 along b and 0.95 at 15° from [10−1], with a root mean square of 1.68. On their own k-mesh, these sums have 0.20 states per eV and atom at the Fermi level.", "The resistivity times λ is 55.2 × 10⁻¹⁶ Ω m² at 22° from [101], 64.4 along b and 178 at 13° from [10−1], with a harmonic mean of 76.4."]}, "run_times": {"this_property": ["r²SCAN+rVV10 single point with band energies, 9 runs (12 atoms, 320 k-points, spin-polarised): from 32 s (bands at 69 k-points) to 1.9 min (bands at 514 k-points) on 16 vCPUs, summing to 12 min.", "BoltzTraP2, band interpolation and Boltzmann transport, 4 runs (12 atoms): from 4 s (14 bands, 69 irreducible k-points) to 10 s (16 bands, 1,385 irreducible k-points) on 4 vCPUs (AMD EPYC), summing to 24 s.", "Together these used 3.1 vCPU-hours."]}}